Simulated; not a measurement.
{"formula": "V6IrGe", "space_group": "Pm-3", "property": "orbital make-up of the electronic states", "method": {"name": "r²SCAN, with Löwdin's projections of the states", "program": "our DFT code", "known_error": "In our tests on 61 crystals, our DFT code and VASP agreed within 0.05 eV on a centre and 1 point on a share nine times in ten, but another choice of orbitals often changes a share by 10 to 60% of itself, and typically moves a centre by 0.1 eV, or by 0.3 for an early metal's d and 0.7 for a metal's p."}, "notes": ["Our DFT code projects the states on free atoms' orbitals, made orthogonal by Löwdin's method, and our own script averages over energy, so counts and shares are approximate.", "A shell's centre is the mean energy of the middle 80% of its filled states, over all its element's atoms, and its marks are the means around their 10% and 90% points. Its count includes its share of the bonds, so a formally empty shell has one too.", "Energies are from the Fermi level, and states are counted down to −12 eV, or −17 for V 3d, Ge 4s and Ge 4p. A shell may have gaps between its marks, so its centre is a mean and needn't be a level. Weight in a distant band can pull a mark far out, and the centre too.", "Densities of states are of both spins, and are converged to about 5%, except beside narrow peaks and in dips. Those at the Fermi level are averaged over about 0.1 eV, so beside a steep edge they take in its tail.", "The rest of the states lies in shells that aren't named, such as most elements' outer s, or in no orbital, as between the atoms. Most metals' empty p shells aren't projected on, so their neighbours' counts and shares take in part of that weight.", "These states are calculated without spin–orbit coupling, which would split Ir 5d."], "structure": {"cell": {"a": 4.748}, "sites": [["V", "6f", 0.2472, 0, 0.5], ["Ir", "1a", 0, 0, 0], ["Ge", "1b", 0.5, 0.5, 0.5]], "relaxed_in": "r²SCAN", "starting_structure": "a calculated one, made by putting other elements into a structure from the Materials Project or the Crystallography Open Database and relaxing it with the learned potential PET-OMat"}, "values": {"filled_shells": {"V 3d": {"electrons_per_atom": 4.0, "centre_eV": -1.84, "lower_mark_eV": -4.4, "upper_mark_eV": -0.5}, "Ir 5d": {"electrons_per_atom": 7.8, "centre_eV": -4.06, "lower_mark_eV": -5.0, "upper_mark_eV": -2.1}, "Ge 4s": {"electrons_per_atom": 1.4, "centre_eV": -9.91, "lower_mark_eV": -10.5, "upper_mark_eV": -6.4}, "Ge 4p": {"electrons_per_atom": 3.2, "centre_eV": -3.99, "lower_mark_eV": -5.7, "upper_mark_eV": -2.0}}, "states_at_the_fermi_level_per_eV_per_atom": 0.99, "mean_states_per_eV_per_atom_in_ranges_from_the_fermi_level": {"−1.5 to 0 eV": 1.12, "−0.3 to 0 eV": 0.85, "0 to 0.3 eV": 1.1, "0 to 1.5 eV": 0.88}, "shares_at_the_fermi_level_percent": {"V 3d": 81, "Ir 5d": 4, "Ge 4p": 2, "the rest": 12}, "states_at_the_fermi_level_per_eV_per_atom_of_its_element": {"V 3d": 1.06, "Ir 5d": 0.35, "Ge 4s": 0.032, "Ge 4p": 0.16}}, "ground_state": {"method": "r²SCAN", "program": "our DFT code", "energy_above_hull_meV_per_atom": 22, "magnetic_order": "none"}, "notes_on_the_results": {"notes": ["Within 1.5 eV of the Fermi level the density of states, per eV and atom and averaged over about 0.1 eV, is highest (1.77) at −1.10 eV. It stays above half of that from −2.28 to −0.78 eV, which reaches beyond those 1.5 eV. Within 1.5 eV of the Fermi level it is lowest (0.34) at +0.85 eV."]}, "run_times": {"this_property": ["Our DFT code, r²SCAN single point with density of states (8 atoms, 8×8×8 k-mesh, 14×14×14 k-mesh for the density of states): 32 s on 4 vCPUs (AMD EPYC)."]}}